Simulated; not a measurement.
{"formula": "MgNiSiO4", "space_group": "Pnma", "property": "phonon spectrum", "method": {"name": "harmonic phonons by finite displacements in r²SCAN+U", "program": "The DFT code for the forces and phonopy 4.13 for the interpolation, with our own scripts for the force constants and sums", "known_error": "In our tests of r²SCAN on magnetic insulators, mostly with a U, the highest optical frequency at Γ, without any longitudinal shift, was typically 1% from the measured one and at worst 35% (17 crystals), and the entropy, which lacks the spins' part, up to 22% too low (4)."}, "notes": ["The force constants are from frozen waves at 8 distinct wavevectors, on a superlattice that is at least 9 Å across.", "Its magnetic state has less symmetry than its space group, as has any distortion that comes with it, which can split modes, and where it makes two kinds of one named point, the softer is listed.", "The LO–TO splitting is from Born charges and ε∞ found by perturbation theory with PBEsol+U, on the crystal as relaxed in PBEsol+U, with a U of 6.2 eV on Ni, so the longitudinal modes and the highest frequency are less sure than the rest.", "The optical frequencies at Γ are without the shift of the longitudinal modes.", "On a superlattice under 10 Å across the displacements may be off by 5% or more, since it has few of the long waves on which they rest.", "The sums over the modes are given whether or not the crystal survives to each temperature, and leave out anharmonicity, thermal expansion and the spins' part.", "An instability between the calculated wavevectors could be missed, as could a weak one to a uniform strain.", "The Debye temperature is that of a Debye spectrum with the same mean frequency, and can lie far from the usual one, which rests on the sound waves.", "The dispersion's lines are in the reciprocal axes of the conventional cell, and run from Γ up to the wave that doubles the primitive cell. A point with * is interpolated, which is least sure for the lowest branches, and can make a real mode imaginary. At ζ = 0 the longitudinal modes have their shift for that direction. On a superlattice under 10 Å across, a low mode with * can be off by half or more, as one was in our test of HfVGe.", "Wavevectors q are in the reciprocal axes of the conventional cell.", "The remaining notes are on the crystal's structure and ground state.", "In our tests on oxides of divalent Mn or Ni, the gap in r²SCAN with a U was mostly too narrow, by up to 1.8 eV.", "r²SCAN+U can choose the wrong magnetic order, or give one to a crystal that really has none."], "values": {"has_imaginary_modes": false, "highest_frequency_cm-1": 1050, "optical_frequencies_at_gamma_cm-1": [91, 122, 164, 164, 167, 172, 183, 192, 193, 200, 226, 226, 232, 236, 245, 248, 248, 248, 256, 273, 288, 290, 290, 308, 321, 322, 326, 329, 331, 333, 346, 350, 351, 353, 359, 364, 366, 367, 374, 378, 384, 388, 392, 396, 405, 418, 426, 435, 446, 466, 470, 477, 480, 484, 488, 516, 520, 536, 562, 570, 574, 576, 586, 592, 616, 825, 831, 832, 835, 861, 869, 872, 881, 889, 908, 921, 931, 955, 958, 963, 964], "highest_longitudinal_frequency_at_gamma_cm-1": 1050, "frequencies_at_zone_boundary_cm-1": {"q = (1/2, 0, 0)": [62, 62, 73, 73, 111, 111, 162, 162, 188, 188, 196, 196, 219, 219, 225, 225, 238, 238, 245, 245, 265, 265, 268, 268, 287, 287, 321, 321, 330, 330, 332, 332, 338, 338, 349, 349, 350, 350, 366, 366, 374, 374, 384, 384, 391, 391, 425, 425, 435, 435, 438, 438, 469, 469, 480, 480, 490, 490, 527, 527, 569, 569, 572, 572, 573, 573, 607, 607, 829, 829, 834, 834, 865, 865, 884, 884, 916, 916, 934, 934, 956, 956, 968, 968], "q = (0, 1/2, 0)": [117, 117, 125, 125, 144, 144, 157, 157, 168, 168, 180, 180, 223, 223, 237, 237, 242, 242, 261, 261, 278, 278, 283, 283, 285, 285, 306, 306, 316, 316, 326, 326, 346, 346, 350, 350, 353, 353, 366, 366, 369, 369, 376, 376, 384, 384, 390, 390, 431, 431, 442, 442, 462, 462, 479, 479, 508, 508, 533, 533, 565, 565, 571, 571, 588, 588, 589, 589, 829, 829, 836, 836, 859, 859, 861, 861, 944, 944, 948, 948, 956, 956, 966, 966], "q = (1/2, 1/2, 0)": [125, 125, 125, 125, 140, 140, 140, 140, 180, 180, 180, 180, 233, 233, 233, 233, 250, 250, 250, 250, 282, 282, 282, 282, 292, 292, 292, 292, 314, 314, 314, 314, 352, 352, 352, 352, 359, 359, 359, 359, 378, 378, 378, 378, 387, 387, 387, 387, 434, 434, 434, 434, 473, 473, 473, 473, 519, 519, 519, 519, 567, 567, 567, 567, 589, 589, 589, 589, 833, 833, 833, 833, 860, 860, 860, 860, 946, 946, 946, 946, 960, 960, 960, 960], "q = (0, 0, 1/2)": [131, 131, 145, 145, 153, 153, 164, 164, 179, 179, 180, 180, 183, 183, 227, 227, 231, 231, 255, 255, 285, 285, 288, 288, 296, 296, 298, 298, 301, 301, 306, 306, 310, 310, 329, 329, 354, 354, 359, 359, 372, 372, 384, 384, 385, 385, 395, 395, 448, 448, 461, 462, 470, 470, 498, 498, 508, 508, 523, 523, 529, 529, 548, 548, 584, 584, 608, 608, 836, 836, 843, 843, 869, 869, 887, 887, 894, 894, 902, 902, 973, 973, 1035, 1035], "q = (1/2, 0, 1/2)": [131, 131, 144, 144, 158, 158, 166, 166, 172, 172, 182, 182, 184, 184, 227, 227, 233, 233, 256, 256, 283, 283, 290, 290, 292, 292, 295, 295, 303, 303, 306, 306, 317, 317, 330, 330, 349, 349, 357, 357, 372, 372, 376, 376, 384, 384, 405, 405, 451, 451, 464, 464, 467, 467, 493, 493, 514, 514, 524, 524, 525, 525, 547, 547, 588, 588, 604, 604, 840, 840, 840, 840, 876, 876, 879, 879, 894, 894, 902, 902, 973, 973, 1035, 1035], "q = (1/2, 1/2, 1/2)": [149, 149, 149, 149, 179, 179, 179, 179, 194, 194, 194, 194, 216, 216, 216, 216, 247, 247, 247, 247, 265, 265, 265, 265, 281, 281, 281, 281, 312, 312, 312, 312, 332, 332, 332, 332, 353, 353, 353, 353, 369, 369, 369, 369, 381, 381, 381, 381, 478, 478, 478, 478, 486, 486, 486, 486, 509, 509, 509, 509, 531, 531, 531, 531, 592, 592, 592, 592, 841, 841, 841, 841, 870, 870, 870, 870, 918, 918, 918, 918, 993, 993, 993, 993], "q = (0, 1/2, 1/2)": [155, 155, 156, 156, 175, 175, 176, 176, 192, 192, 192, 192, 204, 204, 226, 226, 235, 236, 256, 257, 260, 260, 268, 268, 285, 285, 285, 285, 306, 306, 312, 312, 326, 326, 334, 334, 353, 353, 355, 355, 362, 362, 374, 374, 382, 382, 388, 388, 476, 476, 479, 479, 484, 484, 486, 486, 506, 506, 515, 515, 526, 526, 534, 534, 589, 589, 594, 594, 837, 837, 843, 843, 863, 863, 879, 879, 917, 918, 918, 918, 992, 992, 994, 994]}, "dispersion_cm-1": {"(ζ, 0, 0)": {"ζ = 0": [0, 0, 0, 91, 122, 164, 164, 167, 172, 183, 192, 193, 200, 226, 226, 235, 236, 245, 248, 248, 249, 256, 273, 288, 290, 292, 308, 321, 322, 326, 329, 331, 333, 346, 350, 351, 353, 359, 366, 366, 374, 378, 383, 388, 388, 392, 405, 418, 426, 435, 446, 453, 466, 470, 477, 480, 484, 503, 519, 536, 555, 562, 570, 574, 576, 587, 592, 616, 825, 831, 834, 835, 861, 869, 881, 889, 908, 921, 931, 932, 955, 958, 964, 969], "ζ = 1/4*": [33, 37, 58, 83, 105, 150, 161, 165, 180, 192, 193, 198, 199, 222, 225, 236, 238, 240, 245, 247, 253, 263, 272, 279, 287, 289, 313, 325, 326, 327, 331, 332, 333, 347, 349, 349, 350, 355, 366, 368, 369, 377, 380, 387, 389, 398, 411, 425, 426, 434, 443, 449, 467, 470, 478, 483, 483, 499, 522, 532, 561, 564, 571, 573, 576, 580, 599, 613, 826, 831, 834, 835, 862, 867, 881, 887, 910, 920, 933, 933, 955, 957, 966, 969], "ζ = 1/2": [62, 62, 73, 73, 111, 111, 162, 162, 188, 188, 196, 196, 219, 219, 225, 225, 238, 238, 245, 245, 265, 265, 268, 268, 287, 287, 321, 321, 330, 330, 332, 332, 338, 338, 349, 349, 350, 350, 366, 366, 374, 374, 384, 384, 391, 391, 425, 425, 435, 435, 438, 438, 469, 469, 480, 480, 490, 490, 527, 527, 569, 569, 572, 572, 573, 573, 607, 607, 829, 829, 834, 834, 865, 865, 884, 884, 916, 916, 934, 934, 956, 956, 968, 968]}, "(0, ζ, 0)": {"ζ = 0": [0, 0, 0, 91, 122, 164, 164, 167, 172, 183, 192, 193, 201, 226, 226, 232, 236, 245, 248, 249, 250, 256, 273, 288, 290, 290, 313, 321, 322, 326, 329, 331, 333, 350, 351, 353, 359, 364, 366, 367, 374, 376, 378, 383, 388, 392, 396, 418, 419, 426, 435, 446, 466, 471, 480, 484, 488, 516, 519, 536, 546, 562, 570, 574, 576, 586, 592, 616, 825, 831, 832, 835, 861, 869, 872, 889, 908, 921, 931, 955, 958, 963, 964, 969], "ζ = 1/4*": [59, 62, 104, 118, 132, 147, 155, 160, 178, 181, 205, 210, 212, 219, 221, 226, 226, 238, 242, 258, 265, 271, 278, 285, 289, 301, 302, 307, 320, 326, 329, 335, 337, 342, 351, 352, 361, 364, 364, 365, 373, 373, 377, 379, 387, 389, 390, 402, 424, 435, 441, 441, 459, 471, 476, 485, 487, 521, 522, 536, 554, 569, 571, 572, 575, 588, 590, 607, 826, 831, 833, 836, 859, 863, 865, 874, 924, 934, 942, 953, 958, 961, 963, 969], "ζ = 1/2": [117, 117, 125, 125, 144, 144, 157, 157, 168, 168, 180, 180, 223, 223, 237, 237, 242, 242, 261, 261, 278, 278, 283, 283, 285, 285, 306, 306, 316, 316, 326, 326, 346, 346, 350, 350, 353, 353, 366, 366, 369, 369, 376, 376, 384, 384, 390, 390, 431, 431, 442, 442, 462, 462, 479, 479, 508, 508, 533, 533, 565, 565, 571, 571, 588, 588, 589, 589, 829, 829, 836, 836, 859, 859, 861, 861, 944, 944, 948, 948, 956, 956, 966, 966]}, "(0, 0, ζ)": {"ζ = 0": [0, 0, 0, 91, 122, 164, 164, 167, 172, 183, 192, 193, 200, 226, 226, 232, 237, 245, 248, 248, 249, 256, 273, 288, 290, 290, 308, 321, 322, 326, 329, 331, 333, 346, 350, 351, 359, 364, 366, 367, 371, 378, 383, 388, 391, 396, 405, 418, 426, 427, 435, 446, 466, 470, 477, 484, 484, 488, 516, 520, 536, 570, 574, 576, 586, 592, 616, 618, 825, 832, 833, 835, 861, 869, 872, 881, 889, 908, 921, 937, 955, 963, 964, 1050], "ζ = 1/4*": [77, 80, 111, 138, 153, 154, 155, 162, 177, 178, 190, 193, 206, 208, 219, 229, 233, 240, 241, 248, 255, 269, 283, 286, 289, 293, 294, 303, 317, 318, 320, 322, 331, 332, 338, 340, 350, 356, 361, 361, 377, 379, 380, 384, 385, 386, 402, 418, 437, 440, 449, 456, 474, 477, 485, 489, 494, 496, 513, 514, 537, 537, 565, 565, 588, 591, 610, 614, 831, 835, 836, 842, 865, 871, 873, 885, 892, 903, 912, 915, 964, 971, 1000, 1048], "ζ = 1/2": [131, 131, 145, 145, 153, 153, 164, 164, 179, 179, 180, 180, 183, 183, 227, 227, 231, 231, 255, 255, 285, 285, 288, 288, 296, 296, 298, 298, 301, 301, 306, 306, 310, 310, 329, 329, 354, 354, 359, 359, 372, 372, 384, 384, 385, 385, 395, 395, 448, 448, 461, 462, 470, 470, 498, 498, 508, 508, 523, 523, 529, 529, 548, 548, 584, 584, 608, 608, 836, 836, 843, 843, 869, 869, 887, 887, 894, 894, 902, 902, 973, 973, 1035, 1035]}}, "density_of_states": {"bin_width_cm-1": 100, "percent_of_modes": [1, 13, 18, 24, 11, 12, 1, 0, 10, 8, 1]}, "mean_frequency_cm-1": 451, "mean_frequency_by_element_cm-1": {"Mg": 315, "Ni": 227, "Si": 588, "O": 506}, "debye_temperature_of_the_mean_frequency_K": 865, "widest_gap_cm-1": 207, "branch_groups": [{"branches": 68, "range_cm-1": [0, 618], "kinetic_energy_percent": {"O": 55, "Mg": 18, "Ni": 18, "Si": 10}}, {"branches": 4, "range_cm-1": [825, 844], "kinetic_energy_percent": {"O": 94}}, {"branches": 12, "range_cm-1": [858, 1050], "kinetic_energy_percent": {"O": 59, "Si": 41}}], "zero_point_energy_meV_per_atom": 83.8, "vibrational_free_energy_meV_per_atom": {"50 K": 84, "100 K": 83, "200 K": 78, "298 K": 66, "600 K": -3, "1000 K": -147}, "vibrational_entropy_J_per_K_mol_atoms": {"50 K": 0.4, "100 K": 2.4, "200 K": 8.5, "298 K": 14.5, "600 K": 28.5, "1000 K": 40.3}, "isochoric_heat_capacity_J_per_K_mol_atoms": {"50 K": 1.2, "100 K": 5.3, "200 K": 12.8, "298 K": 17.1, "600 K": 22.2, "1000 K": 23.9}, "isochoric_specific_heat_at_298_K_J_per_g_K": 0.682, "mean_on_site_force_constant_N_per_m": {"Mg": 157, "Ni": 213, "Si": 733, "O": 295}, "rms_displacement_along_one_axis_at_298_K_Å": {"Mg": 0.071, "Ni": 0.065, "Si": 0.059, "O": 0.071}, "rms_displacement_along_one_axis_at_0_K_Å": {"Mg": 0.05, "Ni": 0.039, "Si": 0.04, "O": 0.052}, "rms_displacement_by_axis_at_298_K_Å": {"Mg": {"a": 0.067, "b": 0.074, "c": 0.073}, "Ni": {"a": 0.071, "b": 0.064, "c": 0.061}, "Si": {"a": 0.062, "b": 0.062, "c": 0.053}, "O": {"a": 0.074, "b": 0.072, "c": 0.067}}}, "structure": {"cell": {"a": 10.207, "b": 5.944, "c": 4.739}, "sites": [["Mg", "4c", 0.2246, 0.25, 0.4883], ["Ni", "4a", 0, 0, 0], ["Si", "4c", 0.407, 0.25, 0.9243], ["O", "4c", 0.0551, 0.25, 0.7188], ["O", "4c", 0.4065, 0.25, 0.266], ["O", "8d", 0.1627, 0.5319, 0.2754]], "relaxed_in": "r²SCAN+U (U = 2.4 eV on Ni)", "starting_structure": "a calculated one from the Open Quantum Materials Database"}, "ground_state": {"method": "r²SCAN+U", "program": "dft", "energy_above_hull_meV_per_atom": 0, "magnetic_order": "antiferromagnetic"}, "notes_on_the_results": {"notes": ["The zone's boundary is listed only where a wave doubles the cell. The softest mode there has 38% of its kinetic energy on Ni, 35% on O, 16% on Si and 11% on Mg, and moves the atoms mostly along b.", "The forces are those of its calculated antiferromagnetic order at 0 K."]}, "run_times": {"this_property": ["r²SCAN+U single point, 210 runs (spin-polarised): from 12 s (56 atoms, 16 k-points) to 61 s (112 atoms, 8 k-points) on 16 vCPUs, summing to 2.2 h.", "PBEsol+U single point (56 atoms, 16 k-points, spin-polarised): 39 s on 4 vCPUs (AMD EPYC).", "PBEsol+U single point (56 atoms, 72 k-points, spin-polarised): 32 s on 16 vCPUs (AMD EPYC).", "PBEsol+U relaxation (56 atoms, 16 k-points, spin-polarised, 5 steps): 21 s on 16 vCPUs (AMD EPYC).", "PBEsol+U single point with band energies, 2 runs (56 atoms, 72 k-points, spin-polarised): 31 s (bands at 4 k-points) and 1.9 min (bands at 54 k-points) on 16 vCPUs (AMD EPYC).", "PBEsol+U DFPT permittivity and Born charges with their ground state (56 atoms, 16 k-points, further k-points of its own for the field's response, spin-polarised): 54 s on 16 vCPUs (AMD EPYC).", "phonopy, phonon spectrum and thermal properties from given force constants (28 atoms): 6 s on 4 vCPUs (AMD EPYC).", "phonopy, phonon density of states from given force constants (28 atoms): 3 s on 4 vCPUs (AMD EPYC).", "phonopy, phonon dispersion from given force constants (28 atoms): 3 s on 4 vCPUs (AMD EPYC).", "Together these used 36 vCPU-hours."]}}